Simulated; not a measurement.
{"formula": "PdPt3Ge2", "space_group": "Pmc2_1", "property": "orbital make-up of the electronic states", "method": {"name": "r²SCAN, with Löwdin's projections of the states", "program": "our DFT code", "known_error": "In our tests on 61 crystals, our DFT code and VASP agreed within 0.05 eV on a centre and 1 point on a share nine times in ten, but another choice of orbitals often changes a share by 10 to 60% of itself, and typically moves a centre by 0.1 eV, or by 0.3 for an early metal's d and 0.7 for a metal's p."}, "notes": ["Our DFT code projects the states on free atoms' orbitals, made orthogonal by Löwdin's method, and our own script averages over energy, so counts and shares are approximate.", "A shell's centre is the mean energy of the middle 80% of its filled states, over all its element's atoms, and its marks are the means around their 10% and 90% points. Its count includes its share of the bonds, so a formally empty shell has one too.", "Energies are from the Fermi level, and states are counted down to −12 eV, or −17 for Ge 4s and Ge 4p. A shell may have gaps between its marks, so its centre is a mean and needn't be a level. Weight in a distant band can pull a mark far out, and the centre too.", "Densities of states are of both spins, and are converged to about 5%, except beside narrow peaks and in dips. Those at the Fermi level are averaged over about 0.1 eV, so beside a steep edge they take in its tail.", "The rest of the states lies in shells that aren't named, such as most elements' outer s, or in no orbital, as between the atoms. Most metals' empty p shells aren't projected on, so their neighbours' counts and shares take in part of that weight.", "These states are calculated without spin–orbit coupling, which would split Pt 5d."], "values": {"filled_shells": {"Pd 4d": {"electrons_per_atom": 9.3, "centre_eV": -3.1, "lower_mark_eV": -5.4, "upper_mark_eV": -1.5}, "Pt 5d": {"electrons_per_atom": 9.0, "centre_eV": -3.8, "lower_mark_eV": -6.2, "upper_mark_eV": -1.6}, "Ge 4s": {"electrons_per_atom": 1.4, "centre_eV": -10.06, "lower_mark_eV": -11.6, "upper_mark_eV": -3.1}, "Ge 4p": {"electrons_per_atom": 2.8, "centre_eV": -5.03, "lower_mark_eV": -7.3, "upper_mark_eV": -1.2}}, "states_at_the_fermi_level_per_eV_per_atom": 0.17, "mean_states_per_eV_per_atom_in_ranges_from_the_fermi_level": {"−1.5 to 0 eV": 0.45, "−0.3 to 0 eV": 0.17, "0 to 0.3 eV": 0.16, "0 to 1.5 eV": 0.34}, "shares_at_the_fermi_level_percent": {"Pt 5d": 35, "Ge 4p": 34, "Pd 4d": 11, "Ge 4s": 8, "the rest": 11}, "states_at_the_fermi_level_per_eV_per_atom_of_its_element": {"Pd 4d": 0.11, "Pt 5d": 0.12, "Ge 4s": 0.042, "Ge 4p": 0.17}}, "structure": {"cell": {"a": 3.736, "b": 7.592, "c": 6.576}, "sites": [["Pd", "2a", 0, 0.0853, 0], ["Pt", "2a", 0, 0.3345, 0.4077], ["Pt", "2b", 0.5, 0.17, 0.6715], ["Pt", "2b", 0.5, 0.3925, 0.0703], ["Ge", "2a", 0, 0.3663, 0.7918], ["Ge", "2b", 0.5, 0.1297, 0.2937]], "relaxed_in": "r²SCAN", "starting_structure": "a calculated one from the Alexandria database"}, "ground_state": {"method": "r²SCAN", "program": "our DFT code", "energy_above_hull_meV_per_atom": 35, "magnetic_order": "none"}, "notes_on_the_results": {"notes": ["Within 1.5 eV of the Fermi level the density of states, per eV and atom and averaged over about 0.1 eV, is highest (0.87) at the lower end of that range. Within 1.5 eV of the Fermi level it is lowest (0.14) at +0.30 eV."]}, "run_times": {"this_property": ["Our DFT code, r²SCAN single point with density of states (12 atoms, 300 k-points, 1,620-point k-mesh for the density of states): 68 s on 16 vCPUs (AMD EPYC)."]}}